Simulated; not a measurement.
{"formula": "Rb2YPuO6", "space_group": "Fm-3m", "property": "magnetic ground state among collinear orders", "method": {"name": "r²SCAN+U (U = 1 eV on Pu)", "program": "dft", "known_error": "Our tests don't give its error for the magnetic order of a compound of Np or Pu, and it can choose the wrong order, or give one to a crystal that really has none."}, "notes": ["The moments are spins alone, and a site's is that within a sphere whose radius is about 0.4 of its atom's shortest bond.", "The values with spin–orbit coupling rest on a further run, with no atom moved and the spins started along c. All the others leave it out. A small change in an actinide's spin doesn't show that the coupling matters little.", "The moments on plutonium are the spins alone, without the orbital moment, which opposes the spin and is usually as large or larger. The real moments on plutonium, and their order, may be quite different, or they may vanish.", "With spin–orbit coupling a gap in r²SCAN+U is usually too narrow, so it needn't be nearer the real one than the gap without."], "caution": "Some of these results are doubtful; see the notes after them.", "values": {"magnetic_order": "antiferromagnetic", "kind_of_order_is_decided_in_this_method": true, "net_moment_μB_per_formula_unit": 0.0, "site_moments_μB": {"Pu": [1.27, -1.27], "O": [0.08, -0.08]}, "with_spin_orbit": {"sizes_of_spin_moments_μB": {"Pu": 1.16}}, "without_it_on_the_same_k_points": {"sizes_of_spin_moments_μB": {"Pu": 1.27}}, "list_of_orders": [{"order": "the ground state's order (spins opposed in half of the Pu–Pu pairs at 6.06 Å)", "energy_meV_per_magnetic_atom": -3.8}, {"order": "parallel spins", "energy_meV_per_magnetic_atom": 0}, {"order": "spins opposed in 2/3 of the Pu–Pu pairs at 6.06 Å", "energy_meV_per_magnetic_atom": 0.5}, {"order": "no moments", "energy_meV_per_magnetic_atom": 964}]}, "structure": {"cell": {"a": 8.567}, "sites": [["Rb", "8c", 0.25, 0.25, 0.25], ["Y", "4a", 0, 0, 0], ["Pu", "4b", 0.5, 0.5, 0.5], ["O", "24e", 0.2652, 0, 0]], "relaxed_in": "r²SCAN+U (U = 1 eV on Pu)", "starting_structure": "a calculated one from the Alexandria database"}, "ground_state": {"method": "r²SCAN+U", "program": "dft", "energy_above_hull_meV_per_atom": 12}, "notes_on_the_results": {"notes": ["By their coarse meshes of k-points, the list's energies can be several meV off.", "Spins are opposed in half of the Pu–Pu pairs at 6.06 Å and in all at 8.57 Å. The spins form alternating (111) layers, 4.9 Å apart. With its spins parallel, the net moment is 1.00 μB per formula unit, which counts the spin outside the spheres too.", "This is the lowest state found from four collinear starts. The list's distances and energies, per Pu, are from rougher runs with fewer k-points, on the structure relaxed from parallel spins. With the full k-points, and relaxed only where that promised a gain, this state lies 3.8 meV per Pu below parallel spins. Relaxing this order promised next to no gain, so its structure is the one to which the parallel start relaxed. In the list, the state at +964 is a metal.", "The electrons with a U may settle in several states, and this is the lowest that a search found in this cell."]}}